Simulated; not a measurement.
{"series": "Knocking Hf, kicked with one shared ligand, off bare amorphous HfO₂, along the normal, after a modification (1 in the cell, or 0.8 per nm²)", "what_changes": "the modifier, and with it the site", "about": "These values are gathered from the members' own records, and the series may have further members that aren't given here. A pair of members is compared in the methods that have both. The methods disagree on it if two put it in opposite orders, each by more than any stated margin, and it's otherwise too close to tell if one is within that margin. Signs are counted likewise. A percentage is null where the mean size is within the margin. Agreement between methods doesn't show that they're right.", "quantities": [{"quantity": "the least kick that takes it off, in eV", "methods_and_checks": ["Molecular dynamics in r²SCAN in VASP, on few k-points, with each threshold found to within 3%. Where surfaces are compared, each has one site, chosen for its few bonds to the host, and beside a foreign atom if any is. It needn't be the easiest site. A group's atoms all get the same velocity, and the threshold for a recoil of just one of them could be quite different. A sample was searched again in other functionals. Three thresholds in r²SCAN were checked against electron-beam damage. A threshold's largest part is the energy to free an atom, which was checked by 24 elements' cohesive energies, without zero-point or spin–orbit terms. In r²SCAN those are a mean of 0.36 eV (6%) off, and the differences between elements 0.51 eV (25%), of which 94% have the right sign. The three thresholds meet the marks that were set beforehand, and those differences miss theirs, of 20%. Neither check has a surface of this sort, so it's unchecked."], "members": [{"member": "O replaced by 2 Br: HfBr from atom 82, with 6 bonds to Hf and O", "note": "HfBrO₂ leaves. After a weaker kick it comes back while moving fast sideways, and might then bounce off. Its own record lists doubts.", "r²SCAN": 20.5}, {"member": "O replaced by 2 Cl: HfCl from atom 81, with 6 bonds to Hf and O", "note": "HfClO₂ leaves. Its own record lists doubts.", "r²SCAN": 20.3}, {"member": "O replaced by 2 F: HfF from atom 81, with 6 bonds to Hf and O", "note": "HfFO₂ leaves.", "r²SCAN": 19.9}]}, {"quantity": "the frozen removal energy, in eV", "methods_and_checks": ["In VASP, on few k-points. The energy to take the kicked atoms far away with every atom frozen, theirs and the slab's, as single points on the r²SCAN structure. The slab and the free atoms are each neutral, and each the lowest that a few starting spins led to. The other methods start from r²SCAN's electronic states, and only rVV10 has long-range dispersion. Nothing relaxes, so it's more than a desorption energy. It can't be measured."], "members": [{"member": "O replaced by 2 Br: HfBr from atom 82, with 6 bonds to Hf and O", "note": "Its own record lists doubts.", "r²SCAN": 20.48, "r²SCAN+rVV10": 20.91, "PBEsol": 20.59, "RPBE": 18.13, "HSE06": 20.26}, {"member": "O replaced by 2 Cl: HfCl from atom 81, with 6 bonds to Hf and O", "note": "Its own record lists doubts.", "r²SCAN": 20.54, "r²SCAN+rVV10": 20.94, "PBEsol": 20.64, "RPBE": 18.21, "HSE06": 20.31}, {"member": "O replaced by 2 F: HfF from atom 81, with 6 bonds to Hf and O", "r²SCAN": 20.66, "r²SCAN+rVV10": 20.99, "PBEsol": 20.67, "RPBE": 18.31, "HSE06": 20.43}], "agreement": {"margin": 0.1, "all methods": {"on_each_member's_sign": {"agree": 3, "disagree": 0}, "on_each_pair's_order": {"agree": 0, "disagree": 0, "too_close_to_tell": 3}}, "r²SCAN+rVV10 against r²SCAN": {"on_each_member's_sign": {"agree": 3, "disagree": 0}, "on_each_pair's_order": {"agree": 0, "disagree": 0, "too_close_to_tell": 3}, "mean_difference": 0.387, "mean_absolute_difference_as_percent_of_the_mean_size": 1.9, "mean_absolute_difference_in_changes_between_members_as_percent_of_their_mean_size": 55.6}, "PBEsol against r²SCAN": {"on_each_member's_sign": {"agree": 3, "disagree": 0}, "on_each_pair's_order": {"agree": 0, "disagree": 0, "too_close_to_tell": 3}, "mean_difference": 0.0733, "mean_absolute_difference_as_percent_of_the_mean_size": 0.4, "mean_absolute_difference_in_changes_between_members_as_percent_of_their_mean_size": 55.6}, "RPBE against r²SCAN": {"on_each_member's_sign": {"agree": 3, "disagree": 0}, "on_each_pair's_order": {"agree": 1, "disagree": 0, "too_close_to_tell": 2}, "mean_difference": -2.34, "mean_absolute_difference_as_percent_of_the_mean_size": 11.4, "mean_absolute_difference_in_changes_between_members_as_percent_of_their_mean_size": 11.1}, "HSE06 against r²SCAN": {"on_each_member's_sign": {"agree": 3, "disagree": 0}, "on_each_pair's_order": {"agree": 2, "disagree": 0, "too_close_to_tell": 1}, "mean_difference": -0.227, "mean_absolute_difference_as_percent_of_the_mean_size": 1.1, "mean_absolute_difference_in_changes_between_members_as_percent_of_their_mean_size": 5.6}}}]}